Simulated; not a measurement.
{"formula": "K2Se5", "space_group": "C2/m", "property": "refractive index and optical absorption", "method": {"name": "r²SCAN+rVV10 by independent particles, moved to HSE06's gap, without excitons, local fields, phonons or spin–orbit coupling", "program": "dft", "known_error": "In our tests on 54 crystals with direct gaps over 1.2 eV, it missed the refractive index measured below the gap by 3% on average, while Abbe numbers were about a quarter too high, and absorption near the edge was often only half the measured."}, "notes": ["The onsets share the error of HSE06's gap. In our tests on 150 semiconductors to which it gave 1 to 4 eV, HSE06 missed the measured gap by 0.3 eV on average, and was up to about 1 eV too narrow in ionic ones.", "Coordinates of k are in the reciprocal axes of the conventional cell."], "caution": "Some of these results are doubtful; see the notes after them.", "structure": {"cell": {"a": 10.42, "b": 8.212, "c": 5.128, "beta": 116.08}, "sites": [["K", "4i", 0.3163, 0, 0.6427], ["Se", "2a", 0, 0, 0], ["Se", "8j", 0.0855, 0.2351, 0.7468]], "relaxed_in": "r²SCAN+rVV10", "starting_structure": "a calculated one from the Alexandria database"}, "values": {"refractive_index_at_long_wavelengths": 2.99, "electronic_permittivity": 9.01, "refractive_index_at_589_nm": 3.88, "refractive_index_at_589_nm_by_polarisation": {"perpendicular to the bc plane": 2.89, "along b": 4.33, "along c": 4.4}, "birefringence_at_long_wavelengths": 0.555, "birefringence_at_589_nm": 1.511, "abbe_number": null, "onset_of_direct_absorption_at_1_per_μm_eV": 1.77, "onset_above_band_gap_eV": 0.41, "onset_of_direct_absorption_at_10_per_μm_eV": 1.91, "direct_absorption_at_589_nm_per_μm": 18, "efficiency_of_an_ideal_solar_cell_0.5_μm_thick_by_direct_absorption_percent": 19.8}, "ground_state": {"method": "r²SCAN+rVV10", "program": "dft", "energy_above_hull_meV_per_atom": 0, "magnetic_order": "none"}, "notes_on_the_results": {"notes": ["Every transition is moved up by 0.46 eV, which makes the least direct gap 1.77 eV, as in HSE06. The band gap in HSE06 is 1.36 eV, and without phonons nothing is absorbed between the two.", "The transition across r²SCAN+rVV10's least direct gap, at a point near k = (0.77, 0.44, −0.35), is weak: its Kane energy 2|p|²/m is 0.73 eV, as a mean over polarisations. The first transition at that point whose mean Kane energy is 1 eV or more lies 0.82 eV higher.", "The polarisations' onsets lie close together: their spread, from where one reaches 1 per μm to where all do, is 0.03 eV.", "Up to 9 eV, the mean ε₂, smoothed by 0.1 eV, has peaks of 17 at 2.7 eV, 6.8 at 5.0 eV and 4.6 at 8.2 eV.", "Light of 589 nm lies above the direct gap, so the index there is the real part of a complex one, which we haven't tested and which can change fast with the wavelength. The mean index rises by 0.0160 from 656 to 486 nm, for an Abbe number of 179.9, which doesn't count, since the crystal absorbs at or near those wavelengths.", "The mean indices, the absorption, its onsets and the efficiency are from n and k averaged over the three principal polarisations, whose permittivities are the eigenvalues of the complex tensor. The electronic permittivity is the mean of those eigenvalues in the static limit, and so needn't be the mean index squared. At 589 nm the three polarisations have indices of 2.90, 4.33 and 4.40, and coefficients 4πk/λ of 32, 18 and 4.6 per μm. Where the polarisations differ much, a real film or powder can be far from their mean, depending on its grains' size and orientation.", "Sunlight (AM1.5G) offers 34.3 mA/cm² above the band gap of 1.36 eV, of which a film 500 nm thick on a mirror, with no reflection at its front, absorbs 20.5 by direct transitions. With only the radiative loss of a perfect absorber with that gap, a film's efficiency would be 19.8%. With so indirect a gap a real film also absorbs with a phonon's help, as silicon does, and could be far more efficient.", "The remaining notes are on the crystal's structure and ground state.", "At its size, the gap in r²SCAN+rVV10 is typically 20 to 40% too narrow, by our tests, and can be under half the real one."]}, "run_times": {"this_property": ["HSE06 single point with band energies (7 atoms, 90 k-points, bands at 8 k-points): 20 s on 16 vCPUs (Intel Xeon).", "r²SCAN+rVV10 single point with independent-particle optics (7 atoms, 175 k-points, 85 bands, k·p interpolation between the k-points): 63 s on 4 vCPUs (Intel Xeon).", "r²SCAN+rVV10 single point with independent-particle optics (7 atoms, 175 k-points, 1 k-point for the optics, 12 empty bands): 31 s on 4 vCPUs (Intel Xeon).", "Together these used 12 vCPU-minutes."]}}